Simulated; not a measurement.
{"formula": "Bi3MnO6", "space_group": "Cmc2_1", "property": "relaxed structure and formation energy", "method": {"name": "r²SCAN+U (U = 1.7 eV on Mn)", "program": "dft", "known_error": "On oxides and halides with a U in our tests, it missed measured formation enthalpies by 0.03 eV per atom and volumes by 1% on average. Its competing phases and elements may have used any of our builds. Put on one zero, their energies agreed within 0.13 meV per atom in nine of ten, but about one magnetic run in fifty ended in another state."}, "notes": ["A learned potential took the relaxation's first steps, and DFT finished it. No distortion of lower symmetry was looked for, except any that an order of spins or orbitals brings, so the crystal may be unstable against one.", "The values with spin–orbit coupling rest on a further run, with no atom moved and the spins started along c. All the others leave it out. In our tests on four compounds of Pb, formation energies lay 0.12 eV per atom below measured enthalpies on average without the coupling, and 0.03 below with it.", "The hull is built from a list of measured and predicted phases of these elements, in the same method. Most of those were relaxed by a learned potential and then loosely by DFT, which in a few left the potential's cell as it was.", "The energies of the metals with a U, and of O₂, F₂ and Cl₂, each have a shift that is fitted to measured formation enthalpies.", "A label such as Bi1 counts that element's sites, in the structure's order.", "The formation energy is relative to rhombohedral Bi, Mn's fitted energy and O₂'s fitted energy.", "Our list of phases has no other structure of this formula, so none was compared.", "In our tests on oxides, the gap in r²SCAN with a U missed measured ones by 0.5 eV on average, and was about as often too wide as too narrow.", "r²SCAN+U can choose the wrong magnetic order, or give one to a crystal that really has none."], "caution": "Some of these results are doubtful; see the notes after them.", "values": {"formation_energy_eV_per_atom": -1.464, "energy_above_hull_meV_per_atom": 75, "band_gap_eV": 0.93, "gap_is_direct": true, "least_direct_gap_eV": 0.93, "density_g_per_cm3": 8.65, "volume_Å3_per_atom": 14.93, "magnetic_order": "ferromagnetic", "kind_of_order_is_decided_in_this_method": false, "net_moment_μB_per_formula_unit": 4.0, "formation_energy_with_spin_orbit_eV_per_atom": -1.326, "band_gap_with_spin_orbit_eV": 0.88, "dimensions_of_bonding": 3, "is_polar": true, "nearest_neighbours_Å": {"Mn–O": 1.86, "Bi–O": 2.16}, "neighbours": {"Bi1": "5 O (2 at 2.16, 2 at 2.35 and 1 at 2.38 Å)", "Bi2": "6 O at 2.18 to 2.73 Å [1 more O at 3.16 Å]", "Mn": "5 O at 1.86 to 2.06 Å [MnO₅ trigonal bipyramid]", "O1": "1 Mn at 1.86 Å and 3 Bi (1 at 2.38 and 2 at 2.55 Å)", "O2": "2 Mn at 1.97 and 2.06 Å (157° apart) and 2 Bi at 2.53 Å", "O3": "4 Bi (3 at 2.16 to 2.35 and 1 at 2.73 Å)", "O4": "1 Mn at 2.05 Å and 2 Bi at 2.18 and 2.30 Å"}, "shortest_distances_of_other_pairs_Å": {"Bi–Mn": 3.34, "Bi–Bi": 3.57, "Mn–Mn": 3.95}, "lowest_mixture_of_other_formulas": [{"formula": "Bi2O3", "space_group": "P2_1/c", "share_of_atoms": 0.7, "formation_energy_eV_per_atom": -1.373, "structure_is_from": "the Materials Project"}, {"formula": "BiMn2O5", "space_group": "Pbam", "share_of_atoms": 0.16, "formation_energy_eV_per_atom": -1.814, "structure_is_from": "the Materials Project"}, {"formula": "Mn3O4", "space_group": "I4_1/amd", "share_of_atoms": 0.14, "formation_energy_eV_per_atom": -2.061}], "energy_above_that_mixture_meV_per_atom": 75}, "structure": {"cell": {"a": 9.626, "b": 11.362, "c": 5.462}, "sites": [["Bi", "4a", 0, 0.101, 0], ["Bi", "8b", 0.2073, 0.3711, 0.017], ["Mn", "4a", 0, 0.3746, 0.5066], ["O", "4a", 0, 0.2842, 0.7898], ["O", "4a", 0, 0.4724, 0.2079], ["O", "8b", 0.1408, 0.0238, 0.7382], ["O", "8b", 0.1666, 0.2852, 0.367]], "relaxed_in": "r²SCAN+U (U = 1.7 eV on Mn)", "before_relaxation": {"source": "a calculated one from the Alexandria database", "space_group": "Cmc2_1", "cell": {"a": 9.609, "b": 11.478, "c": 5.586}, "sites": [["Bi", "4a", 0, 0.0988, 0], ["Bi", "8b", 0.2059, 0.3715, 0.0149], ["Mn", "4a", 0, 0.3734, 0.5035], ["O", "4a", 0, 0.2854, 0.7926], ["O", "4a", 0, 0.4725, 0.2064], ["O", "8b", 0.1444, 0.0162, 0.7419], ["O", "8b", 0.1663, 0.2826, 0.3633]]}}, "notes_on_the_results": {"notes": ["Through its 5 O, Bi1 shares edges with 4 Bi, and corners with 6 Bi (Bi–O–Bi 96 to 123°) and 1 Mn. Through its 6 O, Bi2 shares edges with 2 Bi and 1 Mn, and corners with 7 Bi (Bi–O–Bi 96 to 124°) and 3 Mn. Through its 5 O, Mn shares edges with 2 Bi, and corners with 7 Bi and 2 Mn (Mn–O–Mn 157°).", "The magnetic order is undecided, since the lowest states are too close to rank with confidence.", "The gap depends on the order: in r²SCAN+U and on the same k-points, another state, with opposed spins and no net moment, has a gap that is 0.18 eV wider.", "Occupations of the d shells' natural orbitals, out of 1 for each spin, with U = 1.7 eV on Mn: Mn, majority 0.99 × 4, 0.50 and minority 0.24, 0.11, 0.09 × 2, 0.08.", "The electrons with a U may settle in several states, and this is the lowest that a search found in this cell.", "The band gap is direct, at a point near k = (0, 1, 0.21). Both edges of the gap belong to the majority spin. The valence bands are as high at the zone-boundary point k = (0, 1, 0), to within 0.01 eV. Here k is in the reciprocal axes of the conventional cell."]}, "run_times": {"relaxation_and_ground_state": ["The learned potential PET-OMat, first guess at the structure, which DFT may not use (20 atoms): 9 s on 4 vCPUs (AMD EPYC).", "r²SCAN+U single point, 6 runs (20 atoms, spin-polarised): from 15 s (16 k-points, light settings) to 37 s (72 k-points, light settings) on 4 vCPUs (AMD EPYC), summing to 2.6 min.", "r²SCAN+U single point, 10 runs (spin-polarised): from 13 s (20 atoms, 72 k-points, light settings) to 66 s (40 atoms, 64 k-points) on 16 vCPUs (AMD EPYC), summing to 4.3 min.", "r²SCAN+U search for the lowest filling of the orbitals, 2 runs (20 atoms, 8 k-points, spin-polarised, light settings): 17 to 18 s each on 4 vCPUs.", "r²SCAN+U relaxation (20 atoms, 72 k-points, spin-polarised, 9 steps): 41 s on 16 vCPUs (AMD EPYC).", "r²SCAN+U single point with band energies, 3 runs (20 atoms, spin-polarised): from 18 s (48 k-points, bands at 19 k-points) to 54 s (128 k-points, bands at 93 k-points) on 16 vCPUs (AMD EPYC), summing to 97 s.", "r²SCAN+U+SOC single point with band energies (20 atoms, 48 k-points, bands at 19 k-points): 38 s on 16 vCPUs (AMD EPYC).", "Together these used 2.1 vCPU-hours."]}}